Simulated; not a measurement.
{"formula": "K2GaSb2", "space_group": "Pnma", "property": "refractive index and optical absorption", "method": {"name": "r²SCAN+rVV10 by independent particles, moved to HSE06's gap, without excitons, local fields, phonons or spin–orbit coupling", "program": "dft", "known_error": "In our tests on 54 crystals with direct gaps over 1.2 eV, it missed the refractive index measured below the gap by 3% on average, while Abbe numbers were about a quarter too high, and absorption near the edge was often only half the measured."}, "notes": ["Local fields, which are strong in a molecule or a molecular ion, would lower the index most along its bonds, and can halve the birefringence. If p, d or f levels of Sb form a band edge, spin–orbit coupling mixes them, which can brighten a weak or forbidden transition, though not one that parity forbids, and can shrink the spread between polarisations.", "The onsets share the error of HSE06's gap. In our tests on 150 semiconductors to which it gave 1 to 4 eV, HSE06 missed the measured gap by 0.3 eV on average, and was up to about 1 eV too narrow in ionic ones.", "Coordinates of k are in the reciprocal axes of the conventional cell.", "The remaining notes are on the crystal's structure and ground state.", "The gap in r²SCAN+rVV10 is typically 20 to 30% too narrow, by our tests."], "caution": "Some of these results are doubtful; see the notes after them.", "values": {"refractive_index_at_long_wavelengths": 2.81, "electronic_permittivity": 7.92, "refractive_index_at_589_nm": 3.65, "refractive_index_at_589_nm_by_polarisation": {"along a": 4.74, "along b": 2.5, "along c": 3.36}, "birefringence_at_long_wavelengths": 0.888, "birefringence_at_589_nm": 2.238, "abbe_number": null, "onset_of_direct_absorption_at_1_per_μm_eV": 1.64, "onset_above_band_gap_eV": 0.06, "onset_of_direct_absorption_at_10_per_μm_eV": 2.04, "direct_absorption_at_589_nm_per_μm": 11, "efficiency_of_an_ideal_solar_cell_0.5_μm_thick_by_direct_absorption_percent": 28.4}, "structure": {"cell": {"a": 15.055, "b": 10.28, "c": 9.085}, "sites": [["K", "8d", 0.0159, 0.0275, 0.2269], ["K", "8d", 0.2338, 0.5299, 0.5906], ["Ga", "4c", 0.0941, 0.25, 0.5843], ["Ga", "4c", 0.3209, 0.25, 0.7766], ["Sb", "4c", 0.1517, 0.25, 0.8501], ["Sb", "4c", 0.2016, 0.25, 0.3646], ["Sb", "4c", 0.3714, 0.25, 0.504], ["Sb", "4c", 0.4309, 0.25, 0.9984]], "relaxed_in": "r²SCAN+rVV10", "starting_structure": "a calculated one from the Materials Project"}, "ground_state": {"method": "r²SCAN+rVV10", "program": "dft", "energy_above_hull_meV_per_atom": 0, "magnetic_order": "none"}, "notes_on_the_results": {"notes": ["Every transition is moved up by 0.34 eV, which makes the least direct gap 1.64 eV, as in HSE06. The band gap in HSE06 is 1.58 eV, and without phonons nothing is absorbed between the two.", "The transition across r²SCAN+rVV10's least direct gap, at a point near k = (0.1, 0.06, 0.06), is weak: its Kane energy 2|p|²/m is 0.20 eV, as a mean over polarisations (0.01 along a, 0.00 along b and 0.58 along c). The first transition at that point whose mean Kane energy is 1 eV or more lies 0.52 eV higher.", "Some polarisation reaches 1 per μm at 1.64 eV, and at 1.83 eV all of them do, a spread of 0.20 eV. By axis, it is first reached at 1.83 eV along a, 1.79 eV along b and 1.64 eV along c.", "Up to 9 eV, the mean ε₂, smoothed by 0.1 eV, has a peak of 12 at 3.6 eV.", "Light of 589 nm lies above the direct gap, so the index there is the real part of a complex one, which we haven't tested and which can change fast with the wavelength. The mean index rises by 0.0824 from 656 to 486 nm, for an Abbe number of 32.3, which doesn't count, since the crystal absorbs at or near those wavelengths.", "Sunlight (AM1.5G) offers 26.2 mA/cm² above the band gap of 1.58 eV, of which a film 500 nm thick on a mirror, with no reflection at its front, absorbs 24.1 by direct transitions. With only the radiative loss of a perfect absorber with that gap, a film's efficiency would be 28.4%."]}, "run_times": {"this_property": ["HSE06 single point with band energies (40 atoms, 4 k-points, bands at 7 k-points): 2.0 min on 32 vCPUs (Intel Xeon).", "r²SCAN+rVV10 single point with independent-particle optics (40 atoms, 18 k-points, 482 bands, k·p interpolation between the k-points): 70 s on 16 vCPUs (AMD EPYC).", "r²SCAN+rVV10 single point with independent-particle optics (40 atoms, 18 k-points, 1 k-point for the optics, 66 empty bands): 46 s on 16 vCPUs (AMD EPYC).", "Together these used 94 vCPU-minutes."]}}